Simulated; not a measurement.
{"formula": "HgCdS2", "space_group": "Pna2_1", "property": "self-trapping of a carrier as a small polaron", "of": {"carrier": "electron"}, "method": {"name": "r²SCAN+rVV10 supercell at one k-point, searched from several distortions in PBEsol, with the carrier's self-interaction avoided by taking its energy from an orbital of the distorted, neutral cell and its forces from a run with a twentieth of it, and corrected for the cell's size", "program": "VASP 6.6.1, with our DFT code for the permittivities, and pydefect 0.10.1 for the correction", "known_error": "In 34 cases in oxides and halides, of which only three were free holes, it agreed with measurement on whether a carrier traps itself."}, "notes": ["A starting distortion around a single atom was calculated for Hg and Cd, and for no other element.", "The values leave out spin–orbit coupling.", "The remaining notes are on the crystal's structure and ground state.", "Without spin–orbit coupling, a narrow gap in r²SCAN+rVV10 of a compound of Sb, Te, Hg or Tl can be too wide as well as too narrow."], "structure": {"cell": {"a": 7.2, "b": 8.304, "c": 6.777}, "sites": [["Hg", "4a", 0.0834, 0.1245, 0], ["Cd", "4a", 0.0838, 0.6245, 0.0002], ["S", "4a", 0.0821, 0.6237, 0.6261], ["S", "4a", 0.0844, 0.1269, 0.6224]], "relaxed_in": "r²SCAN+rVV10", "starting_structure": "a calculated one from the Alexandria database"}, "values": {"trapping_energy_eV": 0.0}, "ground_state": {"method": "r²SCAN+rVV10", "program": "our DFT code", "energy_above_hull_meV_per_atom": 25, "magnetic_order": "none"}, "notes_on_the_results": {"notes": ["The supercell has 48 atoms, and its images lie 9.9 Å apart. In that cell, at one mean-value k-point, away from Γ, VASP relaxed three starting distortions with PBEsol, in which none bound the electron, and then the likeliest of them with r²SCAN+rVV10. In r²SCAN+rVV10, at that k-point, the undistorted cell's lowest empty orbital is 56% on S, 30% on Hg and 14% on Cd, counting only what lies within spheres about the atoms, which would miss much of it if it is s-like.", "No self-trapped electron was found. Held on a single Hg (one with 4 S neighbours), it costs 1.47 eV more than a free electron at the conduction-band bottom, and is on the verge of spreading out. So the trapping energy is given as 0. A large polaron, wider than the cell, isn't ruled out."]}, "run_times": {"this_property": ["Our DFT code, r²SCAN single point, 2 runs (16 atoms): 27 s (36 k-points) and 38 s (96 k-points) on 4 vCPUs (AMD EPYC).", "Our DFT code, r²SCAN single point with band energies (16 atoms, 72 k-points, bands at 93 k-points): 34 s on 16 vCPUs (AMD EPYC).", "Our DFT code, r²SCAN single point with band energies (16 atoms, 72 k-points, bands at 4 k-points): 43 s on 4 vCPUs (AMD EPYC).", "Our DFT code, r²SCAN DFPT Γ-point phonons, permittivity and Born charges with their ground state (16 atoms, 96 k-points, further k-points of its own for the field's response): 5.4 min on 16 vCPUs (AMD EPYC).", "pydefect, finite-size charge corrections: 3 s on 4 vCPUs (AMD EPYC)."]}}